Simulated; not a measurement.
{"step": "SiH2Cl2* → SiHCl2* + H*", "covered_by": "Si*, 18 in the cell, or 16.1 a nm²", "face": "CoSi₂(111)", "about": "Part of a network of reactions for the thermal atomic layer deposition of CoSi2 on itself. The slab was cut from the crystal at rev-vdW-DF2's lattice (a = 5.349 Å), and is 10.7 Å thick, with its lowest 50% of atoms held and Si outermost. In rev-vdW-DF2 it had the lowest surface energy of 18 endings of 9 low-index faces that aren't polar, each in its smallest cell, at chemical potentials midway between those of the film's equilibria with its two neighbouring solids. In rev-vdW-DF2's tests of this slab with Cl, CO and an adatom, a finer k-mesh than the energies' moved an energy of adsorption by up to 0.02 eV (1.6%), a wider cell (where the site was the same) by 0.01 eV (1.2%), and more held layers by 0.09 eV (7.5%), where the percentages are of those energies' mean size.", "method": "Plane-wave PAW DFT in our DFT code. rev-vdW-DF2 made the structures and vibrations, from starts that learned potentials proposed, and r²SCAN+rVV10, optB88-vdW and RPBE are single points on those structures. optB88-vdW is close kin to rev-vdW-DF2, so their agreement shows little. RPBE has no dispersion, so it binds large fragments too weakly, to the slab and to each other. A star marks what is adsorbed. Energies are electronic, with no zero-point energy unless they say so. PET-MAD ran with D3 dispersion. The slab is Co36Si72, with its lowest 54 atoms held, in a cell of 1.12 nm² by 32.5 Å, with a dipole correction. Its k-mesh is 2×2 shifted for structures and 3×3 shifted for energies, which are extrapolated from a Gaussian smearing of 0.2 eV. Each energy had a search for lower electronic states. rev-vdW-DF2's also tested for a magnet, and the other methods have spin only where it found one. In a bond or a structure the slab's atoms are marked (s) and the layer's (l), and z is from the slab's highest atom under the layer alone. Atoms count as bonded within 1.22 times the sum of their covalent radii plus 0.1 Å, and hollows of different stacking aren't told apart. Wavenumbers are with the slab held still, so by the reduced mass the stretch of a bond to one of its atoms is too low, by up to about half where that atom is much the lighter. The layer is held still too, so the stretch of a heavy atom's bond to one of its light atoms can be several times too low. The layer serves as the surface. Its atoms stay near their places in the lowest arrangement found in which all touch the slab, and none of the slab's moves by over about 1.8 Å. Each energy is taken against that layer alone. Whatever the equation names is added to the whole layer. Whether such a layer would form, or last at a process's temperature, isn't tested here. Each reactant and product is at its lowest found, in a cell of its own with the whole layer. But SiH2Cl2* was sought by landing the free molecule, so a lower form may lie behind a barrier. A path may pass through such a form, and the values still count from the given one.", "the_layer_alone_in_rev-vdW-DF2": {"copies_by_their_bonds": {"Si to 1 Si": 9, "Si to 1 Co and 3 Si": 9}, "contacts_of_bonding_length_between_copies": {"Si–Si": 27}}, "search": "The learned potential PET-MAD began 18 scans and 40 guesses with the bonds half made, and refined the lowest. DFT tried 3 of its lowest paths, and a lower one may exist. Moves between sites are taken to be faster than the step.", "known_errors": ["Against 15 barriers of small molecules on Ru, Rh, Ir and NiAl, derived from measurements (three are those of functionals that match molecular beams, one of them RPBE), the mean absolute error was 0.41 eV (46% of the mean size) in rev-vdW-DF2, 0.50 (55%) in r²SCAN+rVV10, 0.35 (39%) in optB88-vdW and 0.16 (18%) in RPBE. On average rev-vdW-DF2 put the 7 from the gas 0.56 eV (77%) too low, the 5 splittings on the surface 0.29 eV (31%) too low and the 3 recombinations 0.28 eV (22%) too high. In rev-vdW-DF2, 29 differences between them of over 0.2 eV (0.87 on average) were 58% off, and 86% had the right sign. So rev-vdW-DF2 missed our pass mark (0.2 eV and 25%, with differences under 50% off and 85% right in sign). RPBE met it. Trends between faces are barely tested. No measured case had a halogen, a precursor or a large ligand, or was on Mo or a silicide.", "That check is of clean faces. Among spectators only two values were checked, water's binding among O on Ru and CO's barrier to burning among O on Rh (with 0.44 of a layer, against the measured 0.5), and the mean absolute error was 0.18 eV (20% of the mean size) in rev-vdW-DF2, 0.33 (37%) in r²SCAN+rVV10, 0.18 (21%) in optB88-vdW and 0.27 (30%) in RPBE. These are too few for a pass.", "A lower arrangement may exist. A fragment that is no step's reactant has seldom had such a start.", "Of 161 random states and tops on covered faces, a search twice as long from another seed found one lower by over 0.1 eV for 29 (18%), by 1.12 eV at most, and only a higher one for 25. It found one for 1 of the 2 that had none.", "In 14 random cases with no spin in the narrower cells, VASP's r²SCAN+rVV10 gave the saddles' heights over their two ends within 0.008 eV of this program's on average (1.0% of their mean size), and 0.04 eV at worst."], "outcome": "The top is a saddle that was converged on DFT's forces, with a negative curvature along its mode. DFT relaxations from its two sides gave the structures before and after it. Those could stop at 0.05 eV/Å, so either may be a shelf and no true minimum.", "top_above_the_reactants_eV": {"covered": {"rev-vdW-DF2": 0.61, "r²SCAN+rVV10": 0.57, "optB88-vdW": 0.69, "RPBE": 0.75, "range": "0.18 eV, 27% of their mean size (0.12 eV without RPBE)"}, "clean": {"rev-vdW-DF2": 0.35, "r²SCAN+rVV10": 0.26, "optB88-vdW": 0.4, "RPBE": 0.36}}, "top_above_the_free_molecule_eV": {"covered": {"rev-vdW-DF2": 0.28, "r²SCAN+rVV10": 0.23, "optB88-vdW": 0.28, "RPBE": 0.93, "range": "0.70 eV, 163% of their mean size (0.05 eV without RPBE)", "signs": "agree"}, "clean": {"rev-vdW-DF2": -0.01, "r²SCAN+rVV10": -0.1, "optB88-vdW": -0.04, "RPBE": 0.55}}, "top_above_the_products_eV": {"covered": {"rev-vdW-DF2": 1.43, "r²SCAN+rVV10": 1.6, "optB88-vdW": 1.5, "RPBE": 1.41, "range": "0.19 eV, 13% of their mean size (0.17 eV without RPBE)"}, "clean": {"rev-vdW-DF2": 1.39, "r²SCAN+rVV10": 1.54, "optB88-vdW": 1.28, "RPBE": 1.13}}, "reaction_energy_eV": {"covered": {"rev-vdW-DF2": -0.82, "r²SCAN+rVV10": -1.03, "optB88-vdW": -0.82, "RPBE": -0.66, "range": "0.37 eV, 44% of their mean size (0.21 eV without RPBE)", "signs": "agree"}, "clean": {"rev-vdW-DF2": -1.04, "r²SCAN+rVV10": -1.28, "optB88-vdW": -0.88, "RPBE": -0.76}}, "rise_of_the_top_from_the_clean_face_eV": {"rev-vdW-DF2": 0.29, "r²SCAN+rVV10": 0.33, "optB88-vdW": 0.31, "RPBE": 0.39, "range": "0.10 eV, 30% of their mean size (0.04 eV without RPBE)", "signs": "agree"}, "rates": {"about": "By transition-state theory, at kT/h over the highest in free energy of the top and the two sides, with no tunnelling, diffusion or count of equivalent paths. Where two fragments meet, a constant is per site, and is to be multiplied by both coverages. The adsorbate's atoms vibrate harmonically on a rigid slab, with imaginary modes and those under 50 cm⁻¹ raised to that, which understates the entropy of what is loosely bound. They leave out the layer's own vibrations and the entropy of its arrangements.", "°C": [200, 300, 400], "forward": {"rev-vdW-DF2_zero_point_change_to_the_top_eV": -0.11, "rev-vdW-DF2_prefactor_over_the_top_at_300_°C_per_s": "1.0e+12", "log10_rate_constant_per_s": {"rev-vdW-DF2": [6.6, 7.6, 8.3], "r²SCAN+rVV10": [7.1, 8.0, 8.6], "optB88-vdW": [5.8, 6.9, 7.7], "RPBE": [5.2, 6.4, 7.3], "range": [1.9, 1.6, 1.3], "range_without_RPBE": [1.3, 1.1, 0.9]}}, "backward": {"rev-vdW-DF2_zero_point_change_to_the_top_eV": -0.09, "rev-vdW-DF2_prefactor_over_the_top_at_300_°C_per_s": "8.6e+12", "log10_rate_constant_per_s": {"rev-vdW-DF2": [-1.4, 1.1, 2.9], "r²SCAN+rVV10": [-3.2, -0.3, 1.7], "optB88-vdW": [-2.2, 0.5, 2.4], "RPBE": [-1.2, 1.3, 3.1], "range": [2.0, 1.6, 1.4], "range_without_RPBE": [1.8, 1.4, 1.2]}}, "from_the_gas": {"about": "Of an ideal gas that is trapped at every collision, and then either leaves or takes this step, on 15 sites a nm².", "collisions_per_site_and_s_at_10_Pa": [8000.0, 7300.0, 6700.0], "log10_chance_per_collision": {"rev-vdW-DF2": [-6.0, -5.5, -5.1], "r²SCAN+rVV10": [-5.5, -5.0, -4.7], "optB88-vdW": [-6.0, -5.4, -5.0], "RPBE": [-13.0, -11.2, -9.9], "range": [7.5, 6.2, 5.2], "range_without_RPBE": [0.5, 0.5, 0.4]}}}, "in_rev-vdW-DF2": {"apart": {"SiH2Cl2*": "no bond to the slab", "SiHCl2*": "Si to 1 Si", "H*": "H to 1 Si"}, "along_the_path": {"before": {"eV_against_the_top_on_the_structures_mesh": -0.55, "parting_Si2–H4_Å": 1.49, "bonded": "no bond to the slab"}, "top": {"eV_against_the_top_on_the_structures_mesh": 0.0, "parting_Si2–H4_Å": 1.76, "bonded": "Si to 1 Si; H to 1 Si"}, "after": {"eV_against_the_top_on_the_structures_mesh": -1.38, "parting_Si2–H4_Å": 4.18, "bonded": "Si to 1 Si; H to 1 Si"}}, "at_the_top": {"bonds_to_the_slab_Å": {"Si2–Si(l)": [2.65], "H4–Si(l)": [1.72]}, "own_bonds_Å": {"Cl1–Si2": 2.08, "Si2–H3": 1.5, "Si2–H4": 1.76, "Si2–Cl5": 2.11}, "bader_charge_e": -0.35, "bader_charges_e": {"Cl1": -0.74, "Si2": 2.19, "H3": -0.61, "H4": -0.47, "Cl5": -0.73}, "work_function_eV": {"the_layer_alone": 5.13, "with_it": 5.48}, "wavenumbers_cm-1": "397i 26 34 56 84 122 197 248 444 503 636 722 795 1094 2088", "structure_Å": "Cl1 0.00 0.00 5.82; Si2 -1.40 1.20 4.87; H3 -2.77 0.65 5.11; H4 -0.39 2.16 3.80; Cl5 -1.54 2.97 6.01; Si(l) -1.43 -0.11 2.57; Si(l) 0.39 3.01 2.52"}}, "notes": ["SiH2Cl2* is taken as it lands from the gas, with no full bond from its Si to the slab. A form with one may be much lower, and may be the one in which it lands on another face.", "On the clean face, the saddle's mode hardly changes the reacting Si–H distance, so it's mainly another motion, such as a turn, a slide or an approach to the slab.", "The two faces' tops are bound in unlike ways, so their difference includes a change of path.", "In RPBE the reactant lies above the free molecule at this structure, so barriers and rates from that state mean little there."], "run_times": ["a search for a fragment's layers with the learned potential PET-MAD (134 atoms): 4,875 s on 16 vCPUs (AMD EPYC).", "anneals by molecular dynamics, and relaxations with a learned potential, and not DFT (126 atoms): 145 s on one shared H100.", "relaxations with a learned potential, and not DFT (126 atoms): 2 s on one shared H100.", "rev-vdW-DF2 relaxation of a slab in our DFT code, 2 runs (126 atoms): 55 to 87 s each on 16 vCPUs (AMD EPYC).", "rev-vdW-DF2 single point on a slab in our DFT code, with a search for lower electronic states, 4 runs (126 to 131 atoms): 41 to 876 s each on 16 vCPUs (AMD EPYC, Intel Xeon).", "a search for a fragment's poses with the learned potential PET-MAD (131 atoms): 866 s on 16 vCPUs (AMD EPYC).", "a search for a step's saddles with the learned potential PET-MAD (131 atoms): 2,962 s on 16 vCPUs (Intel Xeon).", "rev-vdW-DF2 search for a saddle and its ends in our DFT code, with the learned potential PET-MAD choosing the steps (131 atoms): 1,306 s on 16 vCPUs (Intel Xeon).", "r²SCAN+rVV10 single point on a slab in our DFT code, with a search for lower electronic states, 2 runs (126 to 131 atoms): 258 to 374 s each on 16 vCPUs (AMD EPYC, Intel Xeon).", "optB88-vdW single point on a slab in our DFT code, with a search for lower electronic states, 2 runs (126 to 131 atoms): 83 to 197 s each on 16 vCPUs (AMD EPYC, Intel Xeon).", "RPBE single point on a slab in our DFT code, with a search for lower electronic states, 2 runs (126 to 131 atoms): 68 to 77 s each on 16 vCPUs (AMD EPYC).", "rev-vdW-DF2 force constants of an adsorbate by finite differences in our DFT code (131 atoms): 443 s on 16 vCPUs (AMD EPYC)."]}